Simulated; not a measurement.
{"formula": "Ge3N4", "space_group": "Fd-3m", "property": "the band gap in LAK, TASK, mTASK or HLE17, semilocal stand-ins for a hybrid", "method": {"name": "a meta-GGA made for gaps, starting from the crystal as relaxed in r²SCAN", "program": "VASP 6.6.1", "settings": {"functional": "HLE17"}, "run_in": "HLE17", "in_general": "Each meta-GGA is self-consistent on the ground state's structure and magnetic order, without spin–orbit coupling. In our tests against measured gaps, mean errors for s–p semiconductors and wide-gap insulators were: TASK +0.1 and −0.5 eV, mTASK +0.4 and +0.5, LAK −0.2 and −2.4, HLE17 −0.3 and −1.7, and r²SCAN −0.6 and −2.5. All were low for oxides with empty d shells, and TASK averaged −0.7 in oxides and fluorides. VASP gives the levels, and our own scripts find the band edges. Any check in GPAW calls Libxc through a wrapper of our own for LAK and HLE17, and makes some of its PAW files afresh.", "caveats": ["HLE17's authors scaled its exchange and correlation empirically, partly to match semiconductors' measured band gaps, and this crystal may have been among those used."]}, "values": {"band_gap_in_HLE17_in_eV": 2.32, "excess_of_the_least_direct_gap_over_the_band_gap_in_HLE17_in_eV": 0.01}, "structure": {"origin_choice": 2, "cell": {"a": 8.215}, "sites": [["Ge", "8a", 0.125, 0.125, 0.125], ["Ge", "16d", 0.5, 0.5, 0.5], ["N", "32e", 0.2581, 0.2581, 0.2581]], "relaxed_in": "r²SCAN", "starting_structure": "a calculated one from the Materials Project"}, "notes_on_the_results": {"notes": ["Band gap in HLE17, by VASP, on the structure that r²SCAN gave: 2.32 eV, indirect, from a point near k = (0.56, 0.56, 0) to Γ. The least direct gap is 2.33 eV, at Γ. Here k is in the reciprocal axes of the conventional cell.", "Band gap in r²SCAN itself, by our DFT code in the ground state: 2.68 eV, indirect, from a point near k = (0.56, 0.56, 0) to Γ."]}, "run_times": {"this_calculation": ["VASP, HLE17 ground state and band-edge search (14 atoms, 4×4×4 k-mesh): 2.0 min on 16 vCPUs (AMD EPYC)."]}}